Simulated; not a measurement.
{"formula": "Mg3PtAg", "space_group": "Cmcm", "property": "optical response and colour of a metal", "method": {"name": "r²SCAN", "program": "dft", "known_error": "In our tests on 21 metals, its reflectance near 633 nm missed the measured one by 4 percentage points in the median, but by 19 to 28 in copper, TiN and AuAl₂, and in an earlier test by 38 in VN."}, "notes": ["The spectrum is that of independent particles, without local fields or spin–orbit coupling. The free electrons' damping isn't calculated, but taken as 0.1 eV. The transitions between bands are smeared by 0.1 eV, and their lifetimes, which would smooth peaks and dips, are left out.", "A reflectance is a flat surface's at normal incidence, and the colour is that of its mirror reflection in daylight. They and ε are means over polarisations. The film is free-standing and has that mean ε, and the sunlight is AM1.5G. The sphere is far smaller than the wavelength, and a value for a range is a mean over photon energy.", "r²SCAN puts the filled d bands of Ag too high, so any transitions from them begin too low, in a true metal by some tenths of an eV.", "The lowest plasmon is taken as the first energy at which ε₁ rises through zero with an ε₂ under 2, or under 5 if that zero is sharp. The strongest peak of energy loss can lie far higher. Over 8 eV ε₁ often grazes zero, so the plasmon can be many eV wide, and another zero could have counted. Its energy hasn't been tested against measurement."], "values": {"unscreened_plasma_energy_of_free_electrons_eV": 6.66, "least_unscreened_plasma_energy_over_polarisations_eV": 5.93, "polarisation_of_plasmon_and_onset": "along c", "lowest_plasmon_eV": 8.34, "interband_onset_eV": null, "reflectance_percent": {"450 nm": 66, "550 nm": 65, "633 nm": 71, "650 nm": 72}, "permittivity_at_633_nm": {"ε1": -12, "ε2": 12}, "interband_ε2": {"0.5 eV": 100, "0.75 eV": 56, "1 eV": 26, "1.25 eV": 14, "1.5 eV": 11, "2 eV": 11, "3 eV": 6.6, "5 eV": 2.5}, "plasmonic_quality_−ε1/ε2_at_633_nm": 1.0, "colour_CIELAB": {"L*": 85, "a*": 2, "b*": 1, "C*": 2}, "sunlight_absorbed_by_an_opaque_piece_percent": 23, "daylight_through_a_10_nm_film_percent": 31, "width_of_hyperbolic_range_eV": 0.0, "absorption_of_a_small_sphere_in_water_um2_per_um3": {"400 to 700 nm": 21, "700 to 1350 nm": 2.9}, "mean_interband_ε2_from_800_to_2500_nm": 36}, "structure": {"cell": {"a": 4.657, "b": 16.226, "c": 4.648}, "sites": [["Mg", "4c", 0, 0.061, 0.25], ["Mg", "4c", 0, 0.2491, 0.25], ["Mg", "4c", 0, 0.4356, 0.25], ["Pt", "4c", 0, 0.8494, 0.25], ["Ag", "4c", 0, 0.6555, 0.25]], "relaxed_in": "r²SCAN", "starting_structure": "a calculated one from the Alexandria database"}, "ground_state": {"method": "r²SCAN", "program": "dft", "energy_above_hull_meV_per_atom": 47, "magnetic_order": "none"}, "notes_on_the_results": {"notes": ["The free electrons' plasma energy is 6.66 eV (7.0 along a, 5.9 along b and 7.0 along c). The plasmon is given for light polarised along c, where the crystal conducts best. With the transitions between bands, the lowest plasmon lies at 8.34 eV, where that polarisation's ε₁ rises through zero and ε₂, with the free electrons' part, is 1.9.", "For light polarised along c, the ε₂ of the transitions between bands is already over 1 at 0.3 eV, the lowest energy that is looked at, so no onset is given. A clear window, in which it stays under 1 just above the plasmon, is looked for only where the plasmon lies under 5 eV.", "At 633 nm, depending on the polarisation, it reflects 76% along a, 66% along b and 71% along c, a contrast of 10 points.", "The absorption of a small sphere of it in water has no strong, clear peak between 0.5 and 5 eV, but rises to 179 μm² per μm³ by 5 eV. The sphere's plasmon needs ε₁ near −3.5 and a small ε₂."]}, "run_times": {"this_property": ["r²SCAN single point with independent-particle optics (10 atoms, 336 k-points, 168-point k-mesh for the optics, 132 bands, k·p interpolation between the k-points): 82 s on 4 vCPUs (AMD EPYC)."]}}